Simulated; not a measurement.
{"formula": "K4MgPu3O12", "space_group": "Im-3m", "property": "relaxed structure and formation energy", "method": {"name": "r²SCAN+U (U = 1 eV on Pu)", "program": "dft", "known_error": "On 18 oxides and halides of Np and Pu in our tests, each left out of the fit of its elements' energies, it missed measured formation enthalpies by 0.04 eV per atom on average, but, partly against estimated enthalpies, it put some halides 0.05 to 0.27 too low."}, "notes": ["A learned potential took the relaxation's first steps, and DFT finished it. No distortion of lower symmetry was looked for, except any that an order of spins or orbitals brings, so the crystal may be unstable against one.", "The values with spin–orbit coupling rest on a further run, with no atom moved and the spins started along c. All the others leave it out.", "The hull is built from a list of measured and predicted phases of these elements, in the same method. Most of those were relaxed by a learned potential and then loosely by DFT, which in a few left the potential's cell as it was.", "The energies of the metals with a U, and of O₂, F₂ and Cl₂, each have a shift that is fitted to measured formation enthalpies.", "The density takes Pu's mass number as 244.", "A label such as O1 counts that element's sites, in the structure's order.", "The formation energy is relative to bcc K, hcp Mg, Pu's fitted energy and O₂'s fitted energy.", "Our list of phases has no other structure of this formula, so none was compared.", "The moments on plutonium are the spins alone, without the orbital moment, which opposes the spin and is usually as large or larger. The real moments on plutonium, and their order, may be quite different, or they may vanish.", "Plutonium has no stable isotope, so this crystal is radioactive.", "The formation energy isn't corrected for spin–orbit coupling.", "In our tests on NpO₂ and PuO₂, the gap in r²SCAN+U was 0.9 to 1.4 eV too narrow (against the measured gaps in McCleskey et al., J. Appl. Phys. 113, 013515, 2013).", "r²SCAN+U can choose the wrong magnetic order, or give one to a crystal that really has none."], "caution": "Some of these results are doubtful; see the notes after them.", "structure": {"cell": {"a": 8.382}, "sites": [["K", "8c", 0.25, 0.25, 0.25], ["Mg", "2a", 0, 0, 0], ["Pu", "6b", 0, 0.5, 0.5], ["O", "12d", 0.25, 0, 0.5], ["O", "12e", 0.2667, 0, 0]], "relaxed_in": "r²SCAN+U (U = 1 eV on Pu)", "before_relaxation": {"source": "a calculated one from the Alexandria database", "space_group": "Im-3m", "cell": {"a": 8.448}, "sites": [["K", "8c", 0.25, 0.25, 0.25], ["Mg", "2a", 0, 0, 0], ["Pu", "6b", 0, 0.5, 0.5], ["O", "12d", 0.25, 0, 0.5], ["O", "12e", 0.2661, 0, 0]]}}, "values": {"formation_energy_eV_per_atom": -2.54, "energy_above_hull_meV_per_atom": 54, "band_gap_eV": 0.85, "density_g_per_cm3": 6.23, "volume_Å3_per_atom": 14.72, "magnetic_order": "ferromagnetic", "kind_of_order_is_decided_in_this_method": true, "net_moment_μB_per_formula_unit": 6.0, "band_gap_with_spin_orbit_eV": 0.79, "dimensions_of_bonding": 3, "is_polar": false, "nearest_neighbours_Å": {"Pu–O": 1.96, "Mg–O": 2.24, "K–O": 2.96}, "neighbours": {"K": "12 O (6 at 2.96 and 6 at 2.97 Å) [KO₁₂ cuboctahedron]", "Mg": "6 O at 2.24 Å [MgO₆ octahedron]", "Pu": "6 O (2 at 1.96 and 4 at 2.10 Å) [PuO₆ octahedron]", "O1": "2 Pu at 2.10 Å (180° apart) and 4 K at 2.96 Å", "O2": "1 Pu at 1.96 Å, 1 Mg at 2.24 Å and 4 K at 2.97 Å"}, "shortest_distances_of_other_pairs_Å": {"K–Mg": 3.63, "K–Pu": 3.63}, "lowest_mixture_of_other_formulas": [{"formula": "K2Pu2O7", "space_group": "P-1", "share_of_atoms": 0.55, "formation_energy_eV_per_atom": -2.598, "structure_is_by_analogy": true}, {"formula": "K2PuO4", "space_group": "I4/mmm", "share_of_atoms": 0.35, "formation_energy_eV_per_atom": -2.456, "structure_is_from": "the Materials Project"}, {"formula": "MgO", "space_group": "Fm-3m", "share_of_atoms": 0.1, "formation_energy_eV_per_atom": -3.047, "structure_is_from": "the Materials Project"}], "energy_above_that_mixture_meV_per_atom": 54}, "notes_on_the_results": {"notes": ["Through its 6 O, Mg shares corners with 6 Pu. Through its 6 O, Pu shares corners with 2 Mg and 4 Pu (Pu–O–Pu 180°). That count leaves out K.", "The gap depends on the magnetic order: on the k-points of the final runs in r²SCAN+U, an order with opposed spins at +4.1 meV per Pu has a gap about 0.3 eV wider than the given order's.", "An order of the f orbitals shifts atoms by up to 0.02 Å, which is averaged out in the structure that is given.", "Occupations of the f shells' natural orbitals, out of 1 for each spin, with U = 1 eV on Pu: Pu, majority 0.99, 0.96, 0.55, 0.35, 0.32, 0.25 × 2 and minority 0.32, 0.25, 0.24, 0.15 × 2, 0.08, 0.00. These 5f orbitals are found without spin–orbit coupling, which would mix them, so the real states are combinations of them.", "The electrons with a U may settle in several states, and this is the lowest that a search found in this cell. The orbitals with a U have less symmetry than the starting structure, and the atoms were free to follow.", "Whether the band gap is direct is left open, since the calculated cell is nearly 4 copies of a smaller one, whose bands it folds together."]}, "run_times": {"relaxation_and_ground_state": ["The learned potential PET-OMat, first guess at the structure, which DFT may not use (20 atoms): 8 s on 4 vCPUs (Intel Xeon).", "r²SCAN+U single point, 7 runs (20 atoms): from 22 s (3×3×3 k-mesh, spin-polarised, light settings) to 1.8 min (32 k-points, spin-polarised) on 4 vCPUs (Intel Xeon), summing to 5.8 min.", "r²SCAN+U single point, 8 runs (spin-polarised): from 15 s (20 atoms, 32 k-points) to 96 s (40 atoms, 32 k-points, light settings) on 16 vCPUs, summing to 6.5 min.", "r²SCAN+U search for the lowest filling of the orbitals, 3 runs (20 atoms, 2×2×2 k-mesh, spin-polarised, light settings): 25 s to 7.0 min each on 4 vCPUs (Intel Xeon), summing to 9.2 min.", "r²SCAN+U relaxation, 6 runs (spin-polarised): from 59 s (20 atoms, 5×5×5 k-mesh, 2 steps) to 40 min (40 atoms, 80 k-points, 12 steps) on 16 vCPUs (Intel Xeon), summing to 49 min.", "r²SCAN+U single point with band energies, 3 runs (20 atoms, spin-polarised): from 21 s (54 k-points, bands at 17 k-points) to 79 s (160 k-points, bands at 91 k-points) on 16 vCPUs (Intel Xeon), summing to 2.8 min.", "r²SCAN+U+SOC single point with band energies (20 atoms, 54 k-points, bands at 17 k-points): 8.8 min on 16 vCPUs (Intel Xeon).", "Together these used 19 vCPU-hours."]}}